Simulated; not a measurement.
{"formula": "Y6MgSe8", "space_group": "Fm-3m", "property": "optical response and colour of a metal", "method": {"name": "r²SCAN+rVV10", "program": "dft", "known_error": "In our tests on 21 metals, its reflectance near 633 nm missed the measured one by 4 percentage points in the median, but by 19 to 28 in copper, TiN and AuAl₂, and in an earlier test by 38 in VN."}, "notes": ["The spectrum is that of independent particles, without local fields or spin–orbit coupling. The free electrons' damping isn't calculated, but taken as 0.1 eV. The transitions between bands are smeared by 0.1 eV, and their lifetimes, which would smooth peaks and dips, are left out.", "A reflectance is a flat surface's at normal incidence, and the colour is that of its mirror reflection in daylight. They and ε are means over polarisations. The film is free-standing and has that mean ε, and the sunlight is AM1.5G. The sphere is far smaller than the wavelength, and a value for a range is a mean over photon energy. The dip is the lowest clear local minimum from 390 to 750 nm, and its place is only rough.", "The lowest plasmon is taken as the first energy at which ε₁ rises through zero with an ε₂ under 2, or under 5 if that zero is sharp. The strongest peak of energy loss can lie far higher."], "structure": {"cell": {"a": 11.412}, "sites": [["Y", "24d", 0, 0.25, 0.25], ["Mg", "4a", 0, 0, 0], ["Se", "8c", 0.25, 0.25, 0.25], ["Se", "24e", 0.2436, 0, 0]], "relaxed_in": "r²SCAN+rVV10", "starting_structure": "a calculated one from the Alexandria database"}, "values": {"unscreened_plasma_energy_of_free_electrons_eV": 4.54, "lowest_plasmon_eV": 1.99, "interband_onset_eV": null, "width_of_clear_window_above_plasmon_eV": 0.0, "reflectance_percent": {"450 nm": 9, "550 nm": 7, "633 nm": 23, "650 nm": 28}, "permittivity_at_633_nm": {"ε1": -0.23, "ε2": 2.0}, "dip_in_reflectance": {"wavelength_nm": 500, "reflectance_percent": 6}, "interband_ε2": {"0.5 eV": 1.2, "0.75 eV": 0.56, "1 eV": 0.48, "1.25 eV": 1.5, "1.5 eV": 3.8, "2 eV": 1.6, "3 eV": 0.34, "5 eV": 7.9}, "plasmonic_quality_−ε1/ε2_at_633_nm": 0.12, "colour_CIELAB": {"L*": 37, "a*": 25, "b*": 2, "C*": 25}, "sunlight_absorbed_by_an_opaque_piece_percent": 56, "daylight_through_a_10_nm_film_percent": 85, "absorption_of_a_small_sphere_in_water_um2_per_um3": {"400 to 700 nm": 13, "700 to 1350 nm": 29}, "mean_interband_ε2_from_800_to_2500_nm": 1.4}, "ground_state": {"method": "r²SCAN+rVV10", "program": "dft", "energy_above_hull_meV_per_atom": 15, "magnetic_order": "none"}, "notes_on_the_results": {"notes": ["With the transitions between bands, the lowest plasmon lies at 1.99 eV, where the mean ε₁ rises through zero and ε₂, with the free electrons' part, is 1.9.", "Up to 8 eV, the mean ε₂ of the transitions between bands has local peaks of 3.8 at 1.5 eV and 8.2 at 7.1 eV. It is already over 1 at 0.3 eV, the lowest energy that is looked at, so no onset is given. But it falls under 1 higher up. Counting only energies below 5 eV, it stays there longest from 2.46 eV, and that stretch ends at 3.64 eV. It is over 1 at the plasmon, so no clear window, in which it would stay under 1, opens there.", "Between 0.5 and 5 eV, a small sphere of it in water absorbs with its most prominent peak at 1.70 eV, where its cross-section for each volume is 50 μm² per μm³ and ε is −2.2 + 3.0i. The sphere's plasmon needs ε₁ near −3.5 and a small ε₂."]}, "run_times": {"this_property": ["r²SCAN+rVV10 single point with independent-particle optics (15 atoms, 6×6×6 k-mesh, 236 bands, k·p interpolation between the k-points): 1.8 min on 4 vCPUs (AMD EPYC)."]}}